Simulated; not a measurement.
{"formula": "BaRuO3", "space_group": "R-3m", "property": "the electronic and static permittivities, Born charges and optical vibrations at Γ", "method": {"name": "the dielectric response, starting from the crystal as relaxed in HSE06+D3", "program": "our DFT code", "as_run": ["Our DFT code calculated the response to a field and the vibrations at Γ by perturbation theory in HSE06+D3, for the relaxed crystal, in its magnetic order. The force constants come from a coarser k-mesh than usual, on which soft polar vibrations come out too soft."], "in_general": "Perturbation theory gives the electronic permittivity and, except in most magnets, the Born charges. Where it can't take the ground state's functional, another stands in. Harmonic vibrations give the ions' part. Against measurements, r²SCAN's electronic permittivity was typically 5% off (HSE06's 2%), at worst 31% high or 66% low, and the top frequency 3%. Across 120 crystals, r²SCAN's static permittivity was typically 4% off below 20, and 21% above. Our DFT code gives the electrons' response and force constants. A repeat uses VASP. Our own scripts take slopes where runs give only forces or Berry phases, impose symmetry and sum rules, find the modes, and apply Gonze and Lee's formulas."}, "notes": ["Our DFT code calculated the response to a field and the vibrations at Γ by perturbation theory in HSE06+D3, for the relaxed crystal, in its magnetic order. The force constants come from a coarser k-mesh than usual, on which soft polar vibrations come out too soft."], "caution": "Some of these results are doubtful; see the notes after them.", "values": {"electronic_permittivity": null, "static_permittivity": null, "refractive_index": null, "birefringence": null, "lowest_optical_vibration_at_Γ_in_cm⁻¹": null, "highest_vibration_at_Γ_without_the_longitudinal_shift_in_cm⁻¹": null, "highest_vibration_at_Γ_with_the_longitudinal_shift_in_cm⁻¹": null}, "structure": {"cell": {"a": 5.688, "c": 21.329}, "sites": [["Ba", "3a", 0, 0, 0], ["Ba", "6c", 0, 0, 0.2181], ["Ru", "3b", 0, 0, 0.5], ["Ru", "6c", 0, 0, 0.3843], ["O", "9e", 0.5, 0, 0], ["O", "18h", 0.1573, 0.8427, 0.5606]], "relaxed_in": "HSE06+D3", "starting_structure": "a calculated one from the Materials Project"}, "notes_on_the_results": {"notes": ["This tool's values are printed only as calculated, and are too unsure to count as results. It has a soft vibration that may be polar, which may need a finer k-mesh than is used for a cell of this size.", "Electronic permittivity ε∞, with the ions held: 5.71 in the plane of a and b and 16.05 along c, with a mean of 9.15. Well below the gap and above the vibrations, the mean gives a refractive index of 3.026, and the birefringence is 1.617, with the higher index for a field along c.", "Born charges in e, as means over directions: Ba1 +3.12, Ba2 +2.99, Ru1 +5.17 (principal values +1.41, +1.41 and +12.68), Ru2 +4.70 (principal values +3.08, +5.51 and +5.51), O1 −3.89 (principal values −9.13, −1.65 and −0.90), O2 −2.00 (principal values −3.04, −1.60 and −1.36).", "Static permittivity, with the ions free and the cell held: 18.6 in the plane of a and b and 49.9 along c, with a mean of 29.1. Of the 19.9 that the ions add to the mean, 4.81 comes from the vibration at 81 cm⁻¹ (kinetic energy 53% Ba, 31% Ru and 16% O), 3.02 from that at 132 cm⁻¹ (65% Ba, 21% Ru and 15% O) and 2.82 from that at 447 cm⁻¹ (75% O and 25% Ru). The lowest vibration that adds 0.1 or more is at 57 cm⁻¹ (60% O, 23% Ru and 17% Ba), and adds 0.75. The polar vibrations' mean frequency, weighted by what each adds and taken over inverse squares, is 123 cm⁻¹.", "Optical vibrations at Γ, without the longitudinal shift, run from 57 to 732 cm⁻¹, and number 42. The lowest one's kinetic energy is 60% O, 23% Ru and 17% Ba, and the highest one's 96% O. With the field that a long polar wave brings, the highest frequency in any direction is 795 cm⁻¹."], "on_the_method": {"caveats": ["This tool's values are printed only as calculated, and are too unsure to count as results. It has a soft vibration that may be polar, which may need a finer k-mesh than is used for a cell of this size."]}}, "run_times": {"this_calculation": ["Our DFT code, HSE06+D3 DFPT Γ-point phonons with their ground state (15 atoms, 25 k-points, spin-polarised): 50 min on 16 vCPUs (AMD EPYC).", "Our DFT code, HSE06 single point (15 atoms, 49 k-points, spin-polarised): 32 s on 16 vCPUs (AMD EPYC).", "Our DFT code, HSE06 DFPT permittivity and Born charges with their ground state, 2 runs (15 atoms, spin-polarised): 25 min (49 k-points) and 79 min (196 k-points) on 32 vCPUs (Intel Xeon).", "Together these used 69 vCPU-hours."]}}